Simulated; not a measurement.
{"formula": "MgNbNi2", "space_group": "Fm-3m", "property": "relaxed structure and formation energy", "method": {"name": "r²SCAN", "program": "dft", "known_error": "On magnetic metals in our tests, it missed measured formation enthalpies by 0.08 eV per atom and volumes by 2% on average. Its competing phases and elements may have used any of our builds. Put on one zero, their energies agreed within 0.13 meV per atom in nine of ten, but about one magnetic run in fifty ended in another state."}, "notes": ["A learned potential took the relaxation's first steps, and DFT finished it. No distortion of lower symmetry was looked for, except any that an order of spins or orbitals brings, so the crystal may be unstable against one.", "The hull is built from a list of measured and predicted phases of these elements, in the same method. Most of those were relaxed by a learned potential and then loosely by DFT, which in a few left the potential's cell as it was.", "In our tests the cohesive energies of 22 transition metals missed by 0.4 eV per atom on average, and a compound carries its elements' errors in proportion.", "The states at the Fermi level are averaged over about 0.1 eV.", "The formation energy is relative to hcp Mg, bcc Nb and ferromagnetic fcc Ni.", "Our list of phases has no other structure of this formula, so none was compared."], "caution": "Some of these results are doubtful; see the notes after them.", "structure": {"cell": {"a": 6.055}, "sites": [["Mg", "4a", 0, 0, 0], ["Nb", "4b", 0.5, 0.5, 0.5], ["Ni", "8c", 0.25, 0.25, 0.25]], "relaxed_in": "r²SCAN", "before_relaxation": {"source": "a calculated one from the Alexandria database", "space_group": "Fm-3m", "cell": {"a": 6.11}, "sites": [["Mg", "4a", 0, 0, 0], ["Nb", "4b", 0.5, 0.5, 0.5], ["Ni", "8c", 0.25, 0.25, 0.25]]}}, "values": {"formation_energy_eV_per_atom": -0.115, "energy_above_hull_meV_per_atom": 84, "cohesive_energy_eV_per_atom": 4.48, "band_gap_eV": 0.0, "states_at_fermi_level_per_eV_per_atom": 0.94, "unenhanced_sommerfeld_coefficient_mJ_per_K2_per_mol_of_atoms": 2.21, "density_g_per_cm3": 7.02, "volume_Å3_per_atom": 13.88, "magnetic_order": "ferromagnetic", "kind_of_order_is_decided_in_this_method": false, "net_moment_μB_per_formula_unit": 0.4, "dimensions_of_bonding": 3, "is_polar": false, "nearest_neighbours_Å": {"Mg–Ni": 2.62, "Nb–Ni": 2.62}, "neighbours": {"Mg": "8 Ni at 2.62 Å and 6 Nb at 3.03 Å", "Nb": "8 Ni at 2.62 Å and 6 Mg at 3.03 Å", "Ni": "4 Nb at 2.62 Å, 4 Mg at 2.62 Å and 6 Ni at 3.03 Å"}, "lowest_mixture_of_other_formulas": [{"formula": "Mg2Ni", "space_group": "P6_222", "share_of_atoms": 0.375, "formation_energy_eV_per_atom": -0.123, "structure_is_from": "the Materials Project"}, {"formula": "Nb7Ni6", "space_group": "R-3m", "share_of_atoms": 0.325, "formation_energy_eV_per_atom": -0.21, "structure_is_from": "the Materials Project"}, {"formula": "NbNi3", "space_group": "Pmmn", "share_of_atoms": 0.3, "formation_energy_eV_per_atom": -0.281, "structure_is_from": "the Materials Project"}], "energy_above_that_mixture_meV_per_atom": 84}, "notes_on_the_results": {"notes": ["The magnetic order is undecided, since the lowest states are too close to rank with confidence. DFT often gives a metal weak moments that the real one lacks, so this one's may not be real."]}, "run_times": {"relaxation_and_ground_state": ["The learned potential PET-OMat, first guess at the structure, which DFT may not use (4 atoms): 11 s on 4 vCPUs (AMD EPYC).", "r²SCAN single point, 8 runs: from 6 s (4 atoms, 8×8×8 k-mesh, light settings) to 16 s (8 atoms, 256 k-points, spin-polarised, light settings) on 4 vCPUs (Intel Xeon), summing to 82 s.", "r²SCAN relaxation, 2 runs (4 atoms): 13 s (9×9×9 k-mesh, spin-polarised, 5 steps) and 34 s (16×16×16 k-mesh, 4 steps) on 4 vCPUs (Intel Xeon).", "r²SCAN relaxation (4 atoms, 16×16×16 k-mesh, spin-polarised, 2 steps): 17 s on 16 vCPUs (Intel Xeon).", "r²SCAN single point with band energies (4 atoms, 16×16×16 k-mesh, bands at 132 k-points, spin-polarised): 23 s on 4 vCPUs (Intel Xeon).", "Together these used 15 vCPU-minutes."]}}